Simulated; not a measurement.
{"formula": "Cu2Cr3NbS8", "space_group": "C2", "property": "plasma frequency and Fermi velocity", "method": {"name": "r²SCAN", "program": "The DFT code and BoltzTraP2 26.3.1", "known_error": "In our tests on 28 metals, its plasma frequencies missed the measured ones by 13% in the median and were mostly too high, most of all in the magnets Fe and FeSn, at 1.7 and 2.6 times the measured."}, "notes": ["These are the figures of the magnetic order that is given, and can change much with that order.", "The remaining notes are on the crystal's structure and ground state.", "r²SCAN can give a metal moments that are too large, or that the real one lacks, and can choose the wrong order."], "caution": "Some of these results are doubtful; see the notes after them.", "structure": {"cell": {"a": 11.997, "b": 7.093, "c": 6.973, "beta": 124.09}, "sites": [["Cu", "4c", 0.1265, 0, 0.8746], ["Cr", "2a", 0, 0.4903, 0], ["Cr", "4c", 0.2497, 0.7416, 0.5016], ["Nb", "2b", 0, 0.5104, 0.5], ["S", "4c", 0.004, 0.7371, 0.2479], ["S", "4c", 0.0089, 0.2551, 0.2563], ["S", "4c", 0.241, 0.4936, 0.259], ["S", "4c", 0.2469, 0.4896, 0.7336]], "relaxed_in": "r²SCAN", "starting_structure": "a calculated one from the Materials Project"}, "values": {"plasma_frequency_eV": null, "rms_fermi_velocity_1e5_m_per_s": null, "resistivity_times_mean_free_path_1e-16_ohm_m2": null}, "ground_state": {"method": "r²SCAN", "program": "dft", "energy_above_hull_meV_per_atom": 0, "magnetic_order": "antiferromagnetic"}, "notes_on_the_results": {"notes": ["BoltzTraP2 interpolated the bands from 2289 irreducible k-points. The sums over the Fermi surface are at 300 K, without spin–orbit coupling. The plasma frequency is Drude's, unscreened. All electrons are taken to have one mean free path λ, which isn't calculated. Correlations that make electrons heavier are left out. The figures below failed a check, so they are only a guide, and aren't given as values.", "The plasma frequency is 0.27 eV at 24° from the normal to the ab plane, 0.22 along b and 0.19 at 4° from [10−1], with a root mean square of 0.23. The root-mean-square velocity is 1.66 × 10⁵ m/s. On their own k-mesh, these sums have 0.013 states per eV and atom at the Fermi level.", "The resistivity times λ is 1200 × 10⁻¹⁶ Ω m² at 26° from [101], 1800 along b and 2300 at 8° from [10−1], with a harmonic mean of 1600. A product of over 999 isn't given as a value, since it is only rough, and the k-mesh's noise can make it far too low.", "With under 0.02 states per eV and atom at the Fermi level the sums are unsure, since the k-meshes may miss or misjudge such small pockets of carriers. The valence and conduction bands overlap by next to nothing, if at all, so the number of carriers depends strongly on the temperature.", "A plasma frequency under 0.2 eV may be mostly the k-mesh's noise.", "The remaining notes are on the crystal's structure and ground state.", "The ground state's bands, in r²SCAN, touch or overlap only slightly, and that functional can close a real gap."]}, "run_times": {"this_property": ["r²SCAN single point with band energies, 24 runs (28 atoms, 192 k-points, spin-polarised): from 2.7 min (bands at 57 k-points) to 8.4 min (bands at 286 k-points) on 16 vCPUs (AMD EPYC), summing to 1.9 h.", "BoltzTraP2, band interpolation and Boltzmann transport, 5 runs (28 atoms): from 3 s (14 bands, 57 irreducible k-points) to 30 s (14 bands, 2,289 irreducible k-points) on 4 vCPUs (AMD EPYC), summing to 46 s.", "Together these used 31 vCPU-hours."]}}